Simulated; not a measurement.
{"material": "amorphous SiO₂/largely crystalline HfO₂ with an oxide layer of 75% Pb and 25% Th", "family": "dipole layers between amorphous silica and largely crystalline hafnia", "design": {"dopant": "Pb", "codopant": "Th", "share": 25}, "added_cations_1e14_per_cm2": {"Pb": 5.44, "Th": 1.81}, "method": "Learned potentials made this structure. NEP89 quenched the two films, and PET-MAD relaxed them, and then, with every mass set to 25 u, melted the middle of the stack at 5000 K, held it at 3200 K for 4.5 ps, cooled it to 1400 K in 9 ps and then to 100 K, and relaxed it. r²SCAN at 500 eV (PAW, Γ point, dipole correction) then relaxed it for up to 12 steps, towards 0.12 eV/Å. Atoms tagged 0 stayed where the potentials put them, and those tagged 2 moved as one body. The undoped stacks' and crystalline oxides' values were calculated beforehand in the DFT code, with the same PAW files. A threshold shift is the vacuum step of a blank, which is the same stack with a layer of HfO₂, less this stack's.", "check_against_measurements": "This method missed its check: for six elements, differences between mean shifts were 0.32 V off, where 0.25 was allowed and predicting no change gives 0.44. That supports a large change's direction, and not its size. The other quantities are unchecked. No measured shift was compared for Pb. No measured shift was compared for Th.", "limits": "There is no silicon channel, gate metal or fixed charge, and the layer was put at the interface by hand. The potentials have no explicit long-range electrostatics. PET-MAD's energies favour large dipoles more than r²SCAN's do, so it probably exaggerates differences between layers. The slab's free faces can set its gap. The melt's height is fixed by an assumed volume for each oxide, which the added thickness mostly repeats.", "note": "This is one small glass. Its step scatters from glass to glass by 0.6 to 1.2 V, depending on the layer, so only the mean of many is a prediction. A state's shares are as the DFT code divides it among the atoms, and another division would give other shares.", "zero_of_the_shifts": "The blank only adds HfO₂ to HfO₂, which should shift nothing, yet its vacuum step lies 0.26 ± 0.05 V from that of the stack with no layer, for an unknown cause. So the zero of these shifts is unsure by about that much, and those from the blank were mostly more negative than the measured ones.", "threshold_shift_of_all_cells_V": {"mean": -0.705, "standard_error": 0.078, "cells": 128, "mean_from_the_stack_with_no_layer": -0.44}, "r2SCAN": {"vacuum_step_hafnia_less_silica_eV": -0.115, "slab_gap_eV": 3.264, "highest_filled_state_shares": {"O": 0.92, "Si": 0.0, "Hf": 0.04, "Th": 0.0, "Pb": 0.03}, "lowest_empty_state_shares": {"O": 0.39, "Si": 0.01, "Hf": 0.04, "Th": 0.0, "Pb": 0.56}, "threshold_shift_V": -1.274, "largest_force_left_eV_per_angstrom": 0.332, "dopants": {"Pb": {"effective_coordination_number": 3.12, "oxygen_bond_angstrom": 2.312, "share_of_its_oxygens_on_Si": 0.53, "share_of_its_oxygens_on_Hf": 0.65}, "Th": {"effective_coordination_number": 4.83, "oxygen_bond_angstrom": 2.298, "share_of_its_oxygens_on_Si": 0.0, "share_of_its_oxygens_on_Hf": 0.9}}, "Si_O_Si_bridges": 43, "oxygens_on_one_Si": 10, "O_O_bonds": 0}, "structure_from_the_learned_potentials": {"cell_angstrom": [10.5, 10.5, 30.0], "elements": "O O O Si O O Si Si O O O O O O Si O O Si Si O O O Si O O Si Si Si Si O O O Si Si O O O O O O O O O Si O Si O O O O O O Si Si Si O Si O Si O Si O O Si O Si Si O O O O O O O Hf O O O Hf O O O Hf O O O O Hf Hf Hf O Hf Hf Hf O Hf Hf O Hf O Hf Hf O O O Hf Hf O O O O O Hf O O O Hf O O O Hf Hf O Hf O Hf Hf O O O O O O O O O Hf O O O O O O O O O Th Pb O O O O Pb O O O Pb O Th Pb Pb Pb", "tags": "001010111011001110000110000011110101011110001100110011000111111100001100212122211211121222112121112111212212211112122212222121111112221122221212111111111111111111", "positions_angstrom": [[1.993, 1.491, 9.012], [4.124, 2.274, 7.615], [6.619, 9.35, 10.085], [9.264, 4.665, 6.091], [8.931, 9.282, 10.344], [5.684, 2.677, 5.584], [5.224, 9.003, 9.324], [4.323, 5.791, 12.121], [8.031, 1.157, 10.337], [8.797, 4.752, 7.645], [0.417, 9.85, 12.263], [1.164, 5.67, 9.708], [2.145, 7.383, 8.075], [10.11, 0.345, 8.767], [6.15, 6.246, 9.6], [10.402, 6.796, 15.672], [3.089, 3.646, 9.932], [0.971, 0.713, 8.004], [4.201, 2.12, 6.009], [4.209, 0.537, 5.647], [8.827, 8.846, 6.1], [5.189, 4.791, 13.064], [8.612, 0.047, 9.334], [0.707, 1.694, 6.722], [6.186, 9.282, 6.08], [2.077, 8.446, 6.842], [9.853, 7.606, 6.41], [4.667, 9.713, 6.468], [5.921, 3.333, 13.204], [7.444, 6.886, 10.355], [10.363, 4.4, 13.828], [6.595, 4.872, 8.869], [0.854, 7.152, 9.04], [0.177, 3.177, 12.827], [7.365, 2.613, 7.714], [5.04, 5.847, 10.689], [4.688, 10.034, 8.056], [4.272, 8.975, 10.696], [4.358, 9.863, 13.269], [0.706, 8.089, 10.345], [6.977, 3.304, 14.425], [10.065, 7.369, 8.036], [2.804, 2.816, 5.436], [7.881, 3.848, 8.632], [4.795, 2.206, 13.451], [8.141, 2.536, 11.185], [1.689, 9.894, 7.447], [1.978, 3.761, 7.713], [0.873, 3.657, 11.407], [5.449, 7.472, 8.73], [3.549, 8.567, 6.167], [7.71, 10.076, 8.104], [7.566, 8.331, 11.117], [1.954, 4.618, 10.68], [2.926, 2.761, 8.582], [8.186, 3.61, 5.418], [1.425, 3.113, 6.328], [8.972, 7.941, 12.147], [9.927, 7.953, 16.77], [9.251, 2.477, 12.335], [10.176, 8.768, 11.393], [1.047, 2.003, 13.487], [6.72, 2.982, 11.802], [4.838, 8.704, 12.26], [9.304, 6.249, 5.674], [7.235, 2.443, 6.092], [7.643, 9.903, 6.493], [7.726, 0.898, 5.801], [8.604, 3.571, 10.021], [2.792, 5.34, 11.865], [0.268, 4.088, 5.757], [0.856, 7.983, 5.859], [8.279, 4.839, 24.53], [6.326, 4.495, 17.267], [1.735, 3.086, 24.154], [3.936, 2.952, 18.63], [8.277, 1.34, 24.526], [0.263, 10.087, 22.769], [9.65, 8.336, 23.055], [8.231, 2.499, 18.305], [8.599, 4.655, 16.238], [0.261, 3.088, 22.767], [3.1, 6.707, 20.252], [3.855, 0.349, 19.683], [1.576, 5.274, 20.237], [2.986, 10.094, 22.571], [4.522, 5.137, 20.804], [1.736, 10.087, 24.156], [1.736, 6.586, 24.15], [6.986, 6.586, 24.158], [6.754, 10.214, 15.033], [5.032, 4.65, 18.799], [4.402, 8.339, 23.052], [10.352, 6.566, 20.061], [3.03, 8.339, 24.522], [8.335, 10.047, 20.442], [6.639, 6.638, 20.76], [1.479, 7.759, 20.697], [6.982, 3.086, 24.155], [9.817, 5.372, 18.391], [8.667, 3.21, 20.196], [10.149, 1.377, 17.837], [0.587, 1.338, 24.582], [8.34, 6.755, 19.736], [3.03, 4.836, 24.52], [9.649, 1.337, 23.055], [5.012, 0.726, 14.754], [5.838, 8.341, 24.582], [5.512, 3.086, 22.764], [6.865, 8.579, 20.734], [9.799, 10.346, 18.974], [1.741, 1.083, 18.093], [5.245, 9.399, 19.548], [2.988, 6.588, 22.566], [5.586, 1.835, 16.513], [5.514, 6.589, 22.768], [4.397, 1.336, 23.055], [0.589, 4.84, 24.58], [1.47, 1.281, 21.033], [8.237, 10.087, 22.571], [6.985, 10.087, 24.154], [9.648, 4.837, 23.055], [8.28, 8.337, 24.528], [7.386, 2.883, 16.43], [0.589, 8.334, 24.581], [3.942, 1.067, 17.688], [7.882, 5.763, 18.006], [9.671, 8.493, 20.944], [3.434, 5.795, 18.338], [9.066, 1.392, 20.995], [9.619, 4.807, 20.996], [8.236, 6.587, 22.572], [0.264, 6.586, 22.76], [5.837, 4.837, 24.579], [9.154, 1.741, 16.072], [3.17, 8.409, 18.925], [4.401, 4.837, 23.05], [5.836, 1.336, 24.581], [2.983, 3.083, 22.567], [3.028, 1.339, 24.53], [6.706, 0.26, 19.572], [8.234, 3.091, 22.57], [3.417, 0.503, 15.842], [5.516, 10.088, 22.762], [6.473, 8.474, 12.356], [8.308, 7.557, 17.037], [2.053, 3.084, 20.159], [6.211, 8.385, 16.099], [4.494, 8.039, 20.992], [7.018, 4.506, 19.848], [5.107, 9.697, 17.551], [0.433, 7.762, 18.091], [0.339, 4.66, 16.484], [4.241, 7.271, 12.788], [0.025, 2.862, 19.167], [10.014, 9.469, 16.219], [2.676, 7.568, 17.025], [5.952, 6.686, 18.842], [1.53, 9.885, 20.029], [9.13, 0.094, 14.472], [2.209, 0.731, 12.125], [8.709, 5.795, 14.198]]}, "structure_after_r2SCAN": {"cell_angstrom": [10.5, 10.5, 30.0], "elements": "O O O Si O O Si Si O O O O O O Si O O Si Si O O O Si O O Si Si Si Si O O O Si Si O O O O O O O O O Si O Si O O O O O O Si Si Si O Si O Si O Si O O Si O Si Si O O O O O O O Hf O O O Hf O O O Hf O O O O Hf Hf Hf O Hf Hf Hf O Hf Hf O Hf O Hf Hf O O O Hf Hf O O O O O Hf O O O Hf O O O Hf Hf O Hf O Hf Hf O O O O O O O O O Hf O O O O O O O O O Th Pb O O O O Pb O O O Pb O Th Pb Pb Pb", "tags": "001010111011001110000110000011110101011110001100110011000111111100001100212122211211121222112121112111212212211112122212222121111112221122221212111111111111111111", "positions_angstrom": [[1.993, 1.491, 9.012], [4.124, 2.274, 7.615], [6.602, 9.278, 10.016], [9.264, 4.665, 6.091], [8.909, 9.271, 10.363], [5.684, 2.677, 5.584], [5.197, 8.954, 9.277], [4.242, 5.731, 12.027], [8.002, 1.139, 10.299], [8.797, 4.752, 7.645], [0.265, 9.722, 12.414], [1.11, 5.658, 9.672], [2.145, 7.383, 8.075], [10.11, 0.345, 8.767], [6.085, 6.202, 9.512], [9.976, 6.876, 15.318], [3.059, 3.659, 9.924], [0.971, 0.713, 8.004], [4.201, 2.12, 6.009], [4.209, 0.537, 5.647], [8.827, 8.846, 6.1], [5.063, 4.655, 12.932], [8.622, 0.028, 9.33], [0.707, 1.694, 6.722], [6.186, 9.282, 6.08], [2.077, 8.446, 6.842], [9.853, 7.606, 6.41], [4.667, 9.713, 6.468], [5.606, 3.128, 12.806], [7.402, 6.822, 10.233], [10.078, 4.672, 13.518], [6.555, 4.82, 8.818], [0.854, 7.152, 9.04], [0.001, 3.321, 12.766], [7.365, 2.613, 7.714], [4.964, 5.818, 10.597], [4.688, 10.034, 8.056], [4.254, 8.885, 10.637], [4.401, 9.728, 13.234], [0.705, 8.108, 10.33], [6.402, 2.621, 14.124], [10.065, 7.369, 8.036], [2.804, 2.816, 5.436], [7.881, 3.848, 8.632], [4.432, 2.035, 12.758], [8.095, 2.534, 11.105], [1.689, 9.894, 7.447], [1.978, 3.761, 7.713], [0.776, 3.631, 11.342], [5.405, 7.434, 8.635], [3.549, 8.567, 6.167], [7.71, 10.076, 8.104], [7.55, 8.25, 11.018], [1.874, 4.586, 10.645], [2.926, 2.761, 8.582], [8.186, 3.61, 5.418], [1.425, 3.113, 6.328], [8.934, 7.765, 12.014], [9.471, 7.954, 16.472], [9.125, 2.486, 12.312], [10.153, 8.695, 11.415], [0.83, 2.331, 13.689], [6.627, 3.016, 11.545], [4.826, 8.614, 12.181], [9.304, 6.249, 5.674], [7.235, 2.443, 6.092], [7.643, 9.903, 6.493], [7.726, 0.898, 5.801], [8.647, 3.566, 9.985], [2.696, 5.334, 11.824], [0.268, 4.088, 5.757], [0.856, 7.983, 5.859], [7.74, 4.622, 24.062], [5.855, 4.367, 16.84], [1.196, 2.869, 23.686], [3.435, 2.724, 18.247], [7.737, 1.123, 24.058], [-0.276, 9.87, 22.301], [9.11, 8.12, 22.587], [7.697, 2.199, 17.929], [8.094, 4.539, 15.791], [-0.278, 2.872, 22.299], [2.581, 6.473, 19.785], [3.481, 0.064, 19.155], [1.045, 5.089, 19.696], [2.447, 9.877, 22.103], [3.964, 4.894, 20.342], [1.196, 9.87, 23.688], [1.196, 6.369, 23.682], [6.447, 6.37, 23.69], [6.575, 10.277, 14.865], [4.548, 4.407, 18.367], [3.862, 8.122, 22.584], [9.837, 6.388, 19.622], [2.49, 8.122, 24.054], [7.832, 9.775, 19.941], [6.126, 6.477, 20.357], [0.991, 7.537, 20.314], [6.443, 2.869, 23.687], [9.257, 5.224, 17.948], [8.157, 3.017, 19.741], [9.739, 1.088, 17.386], [0.047, 1.121, 24.114], [7.816, 6.595, 19.316], [2.49, 4.619, 24.053], [9.11, 1.12, 22.587], [4.927, 0.879, 14.424], [5.299, 8.124, 24.115], [4.972, 2.869, 22.296], [6.302, 8.396, 20.42], [9.426, 10.15, 18.65], [1.298, 0.843, 17.566], [4.74, 9.017, 18.933], [2.449, 6.372, 22.098], [5.169, 1.702, 16.311], [4.975, 6.372, 22.3], [3.858, 1.119, 22.587], [0.049, 4.623, 24.112], [0.953, 1.068, 20.545], [7.698, 9.87, 22.103], [6.445, 9.87, 23.687], [9.108, 4.621, 22.587], [7.74, 8.12, 24.06], [6.996, 2.75, 16.161], [0.049, 8.118, 24.113], [3.41, 0.885, 17.191], [7.355, 5.717, 17.551], [9.164, 8.283, 20.494], [2.982, 5.544, 17.844], [8.412, 1.17, 20.512], [9.122, 4.595, 20.534], [7.697, 6.37, 22.104], [-0.275, 6.37, 22.293], [5.298, 4.62, 24.111], [8.829, 1.753, 15.677], [2.664, 8.116, 18.437], [3.861, 4.62, 22.582], [5.296, 1.12, 24.113], [2.443, 2.866, 22.1], [2.489, 1.122, 24.062], [6.386, -0.406, 18.62], [7.694, 2.874, 22.103], [3.071, 0.738, 15.143], [4.976, 9.871, 22.294], [6.468, 8.38, 12.265], [7.859, 7.516, 16.648], [1.52, 2.908, 19.733], [5.792, 8.372, 15.533], [3.949, 7.829, 20.519], [6.502, 4.327, 19.398], [4.336, 9.449, 16.888], [-0.094, 7.65, 17.796], [-0.148, 4.507, 16.1], [4.242, 7.185, 12.729], [-0.468, 2.652, 18.674], [9.581, 9.524, 16.009], [2.307, 7.283, 16.509], [5.425, 6.598, 18.416], [1.082, 9.623, 19.632], [8.768, 0.103, 14.135], [2.057, 0.74, 12.796], [8.38, 6.015, 13.876]]}, "run_times": ["melt and quench of 2 cells with the learned potential PET-MAD, 64 runs (162 atoms): 2,107 to 6,017 s each on 4 vCPUs (AMD EPYC, Intel Xeon).", "r²SCAN relaxation, 128 runs (162 atoms): 150 to 1,161 s each on 16 vCPUs (AMD EPYC, Intel Xeon).", "HSE06 single point, 4 runs (162 atoms): 513 to 1,019 s each on 16 vCPUs (AMD EPYC, Intel Xeon)."]}